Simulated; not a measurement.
{"formula": "ZnAlON", "space_group": "Pmc2_1", "property": "vacancy", "of": {"defect": "O vacancy", "charge": 0}, "method": {"name": "r²SCAN supercell, relaxed in a fixed cell", "program": "dft", "known_error": "In 25 pure metals the vacancy's energy was 0.3 eV from the measured one on average and up to 1.1 eV off, and O's in twelve oxides 0.8 eV and up to 1.9; no alloy or metallic compound was checked, and of magnetic compounds only two oxides, whose O vacancies were 0.3 and 0.9 eV too high."}, "notes": ["It is in a supercell of 96 atoms that repeats every 10.9 Å.", "In the compound the chemical potential of O is at most its element's, and wherever it is lower, the vacancy costs less by as much.", "Only the neutral defect was calculated, though in a crystal with a gap a charged one may cost less.", "The remaining notes are on the crystal's structure and ground state.", "The gap of an oxide of Zn, Cd, In or tetravalent Sn in r²SCAN is often half the real one."], "structure": {"cell": {"a": 3.146, "b": 5.514, "c": 5.084}, "sites": [["Zn", "2a", 0, 0.1504, 0], ["Al", "2b", 0.5, 0.3352, 0.4872], ["O", "2b", 0.5, 0.3609, 0.8456], ["N", "2a", 0, 0.1899, 0.3849]], "relaxed_in": "r²SCAN", "starting_structure": "a calculated one from the Open Quantum Materials Database"}, "values": {"formation_energy_with_its_atom_put_in_its_element_eV": 6.09, "the_same_with_no_atom_moved_eV": 6.31, "element_as": "O₂ molecules", "change_of_net_moment_muB": 0.0}, "ground_state": {"method": "r²SCAN", "program": "dft", "energy_above_hull_meV_per_atom": 0, "magnetic_order": "none"}, "notes_on_the_results": {"notes": ["Relaxing moves the nearest atoms: 2 Al by under 0.01 Å; 2 Zn by 0.23 Å inwards. The only distance that shortens by 0.4 Å or more, to under 3.6 Å, is Zn–Zn, from 3.15 to 2.73 Å.", "The crystal's gap in r²SCAN is 2.48 eV, and the vacancy leaves 2.0 electrons in it, about 0.4 eV above the valence band.", "A learned potential (PET-OMat) gave DFT its first guess, and found no other low minimum by pushing the atoms around this vacancy."]}, "run_times": {"this_property": ["The learned potential PET-OMat, relaxations of a supercell with a vacancy (95 atoms, 1 defect position): 40 s on 16 vCPUs (Intel Xeon).", "r²SCAN relaxation in a fixed cell, 2 runs (9 k-points): 16 s (96 atoms, 5 steps) and 30 s (95 atoms, 4 steps) on 16 vCPUs.", "r²SCAN single point, 4 runs (95 atoms): from 21 s (9 k-points) to 83 s (9 k-points, spin-polarised) on 16 vCPUs, summing to 2.5 min.", "r²SCAN single point, 2 runs (8 atoms): 5 s (192 k-points) and 7 s (108 k-points) on 4 vCPUs (Intel Xeon).", "Together these used 63 vCPU-minutes.", "Its runs, timed or not, include those on the perfect crystal, but not any shared ones behind its element's energy."]}}